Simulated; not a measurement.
{"series": "Capture at the levels of Zn_C in diamond", "what_changes": "the charge", "about": "These values are gathered from the members' own records, and the series may have further members that aren't given here. A pair of members is compared in the methods that have both. The methods disagree on it if two put it in opposite orders, each by more than any stated margin, and it's otherwise too close to tell if one is within that margin. Signs are counted likewise. A percentage is null where the mean size is within the margin. Agreement between methods doesn't show that they're right.", "quantities": [{"quantity": "the level above the valence band, in eV", "methods_and_checks": ["DFT, in supercells of 120 to 224 sites, with the screened hybrid HSE06, r²SCAN with 1/ε∞ of exact exchange (DD-r²SCAN), the middle-range hybrid HISS and plain r²SCAN. Each has its own band edges and its own curves, along the line between the two charges' minima. A small v is a vacancy. HSE06's levels passed their lab check, missing 55 measured ones, mostly in Si, Ge and GaN, by 0.13 eV on average (10% of the gap), while HISS's and r²SCAN's failed it. HSE06's differences within a host missed by 0.14 eV, nearly their own mean size, its only three in oxides were about 0.4 eV too shallow, and no gate oxide or silicon nitride was checked."], "members": [{"member": "(+1/0)", "note": "Its own record has further notes.", "HSE06": 0.96, "DD-r²SCAN": 1.1, "HISS": 1.22, "r²SCAN": 0.56}, {"member": "(0/-1)", "note": "Its own record has further notes.", "HSE06": 1.94, "DD-r²SCAN": 2.08, "HISS": 2.2, "r²SCAN": 1.54}, {"member": "(-1/-2)", "HSE06": 3.0, "DD-r²SCAN": 3.15, "HISS": 3.32, "r²SCAN": 2.59}], "agreement": {"margin": 0.03, "all methods": {"on_each_member's_sign": {"agree": 3, "disagree": 0}, "on_each_pair's_order": {"agree": 3, "disagree": 0}}, "DD-r²SCAN against HSE06": {"on_each_member's_sign": {"agree": 3, "disagree": 0}, "on_each_pair's_order": {"agree": 3, "disagree": 0}, "mean_difference": 0.143, "mean_absolute_difference_as_percent_of_the_mean_size": 7.3, "mean_absolute_difference_in_changes_between_members_as_percent_of_their_mean_size": 0.5}, "HISS against HSE06": {"on_each_member's_sign": {"agree": 3, "disagree": 0}, "on_each_pair's_order": {"agree": 3, "disagree": 0}, "mean_difference": 0.28, "mean_absolute_difference_as_percent_of_the_mean_size": 14.2, "mean_absolute_difference_in_changes_between_members_as_percent_of_their_mean_size": 2.9}, "r²SCAN against HSE06": {"on_each_member's_sign": {"agree": 3, "disagree": 0}, "on_each_pair's_order": {"agree": 3, "disagree": 0}, "mean_difference": -0.403, "mean_absolute_difference_as_percent_of_the_mean_size": 20.5, "mean_absolute_difference_in_changes_between_members_as_percent_of_their_mean_size": 0.5}}}, {"quantity": "the mean of the two charges' relaxation energies, in eV", "methods_and_checks": ["DFT, in supercells of 120 to 224 sites, with the screened hybrid HSE06, r²SCAN with 1/ε∞ of exact exchange (DD-r²SCAN), the middle-range hybrid HISS and plain r²SCAN. Each has its own band edges and its own curves, along the line between the two charges' minima. A small v is a vacancy. These missed their lab check: 20 in HSE06, mostly in GaN, were too large by 0.17 eV on average (53% of their mean), as an offset and not a factor, though changes within a host were good to 28%."], "members": [{"member": "(+1/0)", "note": "Its own record has further notes.", "HSE06": 0.18, "DD-r²SCAN": 0.2, "HISS": 0.2, "r²SCAN": 0.14}, {"member": "(0/-1)", "note": "Its own record has further notes.", "HSE06": 0.16, "DD-r²SCAN": 0.17, "HISS": 0.19, "r²SCAN": 0.12}, {"member": "(-1/-2)", "HSE06": 0.15, "DD-r²SCAN": 0.16, "HISS": 0.17, "r²SCAN": 0.12}], "agreement": {"margin": 0.03, "all methods": {"on_each_member's_sign": {"agree": 3, "disagree": 0}, "on_each_pair's_order": {"agree": 0, "disagree": 0, "too_close_to_tell": 3}}, "DD-r²SCAN against HSE06": {"on_each_member's_sign": {"agree": 3, "disagree": 0}, "on_each_pair's_order": {"agree": 0, "disagree": 0, "too_close_to_tell": 3}, "mean_difference": 0.0133, "mean_absolute_difference_as_percent_of_the_mean_size": 8.2, "mean_absolute_difference_in_changes_between_members_as_percent_of_their_mean_size": null}, "HISS against HSE06": {"on_each_member's_sign": {"agree": 3, "disagree": 0}, "on_each_pair's_order": {"agree": 0, "disagree": 0, "too_close_to_tell": 3}, "mean_difference": 0.0233, "mean_absolute_difference_as_percent_of_the_mean_size": 14.3, "mean_absolute_difference_in_changes_between_members_as_percent_of_their_mean_size": null}, "r²SCAN against HSE06": {"on_each_member's_sign": {"agree": 3, "disagree": 0}, "on_each_pair's_order": {"agree": 0, "disagree": 0, "too_close_to_tell": 3}, "mean_difference": -0.0367, "mean_absolute_difference_as_percent_of_the_mean_size": 22.4, "mean_absolute_difference_in_changes_between_members_as_percent_of_their_mean_size": null}}}]}